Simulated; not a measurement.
{"formula": "Sc3MgO", "space_group": "Pm-3m", "property": "electron–phonon coupling and superconductivity", "method": {"name": "Harmonic phonons and their coupling to the electrons by linear response in r²SCAN, without spin–orbit coupling, and then the isotropic Eliashberg equations, with an assumed μ* of 0.13, the conventional value (arXiv:cond-mat/9604124), which we take at the phonons' root mean square energy", "program": "dft", "known_error": "In our tests on 39 superconductors it gave 0.3 to 5.5 times the measured transition temperature, and typically 1.3 times, on 20 its λ was typically 1.5 times the value inferred from experiment, and a few metals that hardly superconduct, or don't, got transitions of up to 12 K."}, "notes": ["The mesh of phonons stands for a supercell 13 Å wide. The electrons' smearing of 0.4 eV, with which the phonons were calculated, can hide a weak charge-density wave. For the sums over the Fermi surface, the phonons and their coupling were interpolated onto a much denser mesh.", "A transition temperature of zero means that none was found down to 0.1 K."], "caution": "Some of these results are doubtful; see the notes after them.", "values": {"electron_phonon_coupling_lambda": 0.21, "lambda_by_the_element_that_moves": {"Sc": 0.14, "Mg": 0.03, "O": 0.03}, "three_lowest_branches_share_of_lambda_percent": 11, "most_strongly_coupled_share_of_the_zone_that_gives_half_of_lambda_percent": 41, "superconducting_temperature_K": 0.0, "superconducting_temperature_at_other_mu_star_K": {"0.10": 0, "0.16": 0}, "superconducting_temperature_anisotropic_K": 0.0, "sommerfeld_coefficient_with_phonon_enhancement_mJ_per_K2_per_mol_of_formula_units": 7.3, "states_of_both_spins_at_fermi_level_per_eV_per_atom": 0.51, "plasma_energy_eV": 2.8, "root_mean_square_fermi_speed_1e6_m_per_s": 0.33, "coupling_weighted_logarithmic_mean_phonon_energy_meV": 27, "coupling_weighted_root_mean_square_phonon_energy_meV": 30, "lambda_times_mean_square_phonon_energy_meV2": 190, "phonon_energy_below_which_half_of_lambda_lies_meV": 26, "highest_phonon_energy_meV": 51}, "structure": {"cell": {"a": 4.479}, "sites": [["Sc", "3c", 0, 0.5, 0.5], ["Mg", "1a", 0, 0, 0], ["O", "1b", 0.5, 0.5, 0.5]], "relaxed_in": "r²SCAN", "starting_structure": "a calculated one, made by putting other elements into a structure from the Materials Project or the Crystallography Open Database and relaxing it with the learned potential PET-OMat"}, "ground_state": {"method": "r²SCAN", "program": "dft", "energy_above_hull_meV_per_atom": 0, "magnetic_order": "none"}, "notes_on_the_results": {"notes": ["With an eighth of the points on the mesh for the Fermi surface, λ comes out 1% higher. The full mesh's density of states is within 3% of the converged one. The phonons' own mesh wasn't refined. The phonons were calculated directly at none of the wavevectors that would double the primitive cell, so an instability there could be missed."]}, "run_times": {"this_property": ["r²SCAN single point, 2 runs (5 atoms): 3 s (5×5×5 k-mesh) and 4 s (11×11×11 k-mesh) on 4 vCPUs.", "r²SCAN relaxation (5 atoms, 500 k-points, 2 steps): 3 s on 4 vCPUs (AMD EPYC 9R45).", "r²SCAN DFPT electron–phonon coupling with its ground state, Boltzmann resistivity and Eliashberg equations (5 atoms, 9×9×9 k-mesh, 3×3×3 q-mesh, 22×22×22 fine k- and q-mesh): 2.6 min on 16 vCPUs (AMD EPYC).", "Together these used 42 vCPU-minutes."]}}